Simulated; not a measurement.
{"formula": "Rb2HgMnBr6", "space_group": "C2/m", "property": "effective masses", "method": {"name": "r²SCAN+U+rVV10 without spin–orbit coupling or phonons, as the bare bands' conductivity masses, averaged over each edge's carriers at 300 K", "program": "The DFT code and BoltzTraP2 26.3.1", "known_error": "We have no test on magnets, whose masses depend strongly on the functional and the U."}, "notes": ["A carrier's mass is the harmonic mean over directions.", "The distance to the next band is the least at one k-point, among the states within 0.1 eV of the edge.", "The moments are held in their order, which a real crystal may have lost at 300 K. Another order, even of nearly the same energy, can halve or double a heavy mass.", "Values are capped at 50 mₑ. A heavier mass is only rough, and the interpolation's noise can make it far too light.", "These masses can depend strongly on the U, and with the same U two codes differed by a quarter in one of our tests. Real carriers in such a crystal may hop as small polarons, which are left out.", "The remaining notes are on the crystal's structure and ground state.", "The crystal's structure is within 0.1 Å of space group I4/m.", "In our tests on five chlorides and bromides, the gap in r²SCAN with a U was up to 1.5 eV too narrow.", "r²SCAN+U+rVV10 can choose the wrong magnetic order, or give one to a crystal that really has none."], "structure": {"cell": {"a": 10.512, "b": 11.259, "c": 7.44, "beta": 134.82}, "sites": [["Rb", "4g", 0, 0.25, 0], ["Hg", "2c", 0, 0, 0.5], ["Mn", "2d", 0, 0.5, 0.5], ["Br", "4h", 0, 0.2608, 0.5], ["Br", "4i", 0.1947, 0, 0.3825], ["Br", "4i", 0.3133, 0, 0.0097]], "relaxed_in": "r²SCAN+U+rVV10 (U = 1.7 eV on Mn)", "starting_structure": "a calculated one from the Alexandria database"}, "values": {"electron_mass_mₑ": 0.37, "electron_masses_by_direction_mₑ": {"along b": 0.35, "at 2° from a": 0.37, "at 2° from the normal to the ab plane": 0.41}, "electron_density_of_states_mass_mₑ": 0.36, "effective_density_of_conduction_states_at_300_K_per_cm3": 5.4e+18, "distance_to_the_next_conduction_band_of_its_spin_eV": 1.05, "hole_mass_mₑ": 0.61, "hole_masses_by_direction_mₑ": {"along b": 0.37, "normal to the ab plane": 0.45, "along a": "over 50"}, "hole_density_of_states_mass_mₑ": 1.3, "effective_density_of_valence_states_at_300_K_per_cm3": 3.7e+19, "distance_to_the_next_valence_band_of_its_spin_eV": 0.47}, "ground_state": {"method": "r²SCAN+U+rVV10", "program": "dft", "energy_above_hull_meV_per_atom": 30, "magnetic_order": "antiferromagnetic"}, "notes_on_the_results": {"notes": ["Holes: 0.37 mₑ along b, 0.45 normal to the ab plane and 430 along a, with a harmonic mean of 0.61. Their density-of-states mass, with all bands and valleys, is 1.31 mₑ. At the edge's own wavevector, the next band of its spin lies 0.74 eV lower. Among the states within 0.1 eV of the edge, that vertical distance falls to about 0.47 eV.", "The magnetic cell is twice as large as the crystal's primitive cell. That folds the bands, so the next band can be the same one, brought from another wavevector.", "The remaining notes are on the crystal's structure and ground state.", "The crystal's relaxation began in space group P-1 with 10 atoms in the primitive cell, and ended within 0.03 Å of the higher symmetry of space group C2/m."]}, "run_times": {"this_property": ["r²SCAN+U+rVV10 single point with band energies, 6 runs (20 atoms, 72 k-points, spin-polarised): from 67 s (bands at 125 k-points) to 2.0 min (bands at 320 k-points) on 16 vCPUs (Intel Xeon), summing to 10 min.", "BoltzTraP2, band interpolation and Boltzmann transport (20 atoms, 4 bands, 649 irreducible k-points): 21 s on 4 vCPUs (Intel Xeon).", "Together these used 2.8 vCPU-hours."]}}